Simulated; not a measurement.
{"formula": "KTeOF3", "space_group": "P2_1", "property": "spontaneous polarisation and its reversal", "method": {"name": "r²SCAN, by the Berry phase along a path from a relaxed non-polar structure, at 0 K", "program": "The DFT code, with our own scripts for that structure, the path, the branch and the barrier", "known_error": "In our tests on 22 ferroelectric phases, the polarisation at 0 K was typically 28% from the one measured at finite temperature and usually too high, by half or more in all five with barriers under 5 meV per atom. At worst it was 6.6 times the measured one in SrBi₂Ta₂O₉ and 3.5 times in Sn₂P₂S₆, or 1.9 and 2.3 times other published values, which we took up only after seeing those misses. No measurement tests the barrier or the field."}, "notes": ["The polarisation by this route is the change from the reference, a non-polar structure halfway to the reversed crystal, on the one branch that the Berry phase follows over 6 points of a path from there to the crystal, which are interpolated and not relaxed. It is the charge that this route carries, and one that moves other atoms, or turns whole molecules, can give another size or the opposite sign.", "The reference was relaxed with its symmetry held, and is given with its own axes, origin and order of sites.", "The reference is the top of the path. Another route could be easier.", "The ideal field comes from the path's steepest slope of the energy against the polarisation, with the whole crystal turning over at once. Real crystals switch at far lower fields, by moving the walls between domains, if they don't break down first.", "Of six far references that were found, DFT was given only the one that a learned potential, PET-OMat, chose after relaxing each itself. No value here is the potential's.", "References were sought only in the crystal's primitive cell. An antipolar order that needs a larger cell wasn't tried, and could lie far lower, even below the crystal.", "The values leave out spin–orbit coupling.", "The remaining notes are on the crystal's structure and ground state.", "The gap of a halide in r²SCAN is typically 25 to 35% too narrow, by our tests."], "caution": "Some of these results are doubtful; see the notes after them.", "structure": {"cell": {"a": 6.239, "b": 4.731, "c": 7.937, "beta": 100.34}, "sites": [["K", "2a", 0.1469, 0, 0.3308], ["Te", "2a", 0.3478, -0.0466, 0.7997], ["O", "2a", 0.0852, 0.0188, 0.671], ["F", "2a", 0.249, 0.0327, 1.0221], ["F", "2a", 0.286, 0.5725, 0.8617], ["F", "2a", 0.5544, 0.243, 0.3959]], "relaxed_in": "r²SCAN", "starting_structure": "a calculated one from the Materials Project"}, "values": {"spontaneous_polarisation_μC_per_cm2": null, "switching_barrier_upper_bound_meV_per_atom": 96.3, "polar_well_depth_upper_bound_meV_per_atom": 76.4, "ideal_switching_field_upper_bound_MV_per_cm": 58.0, "polarisation_by_this_route_μC_per_cm2": 35.1, "its_components_along_the_axes_μC_per_cm2": {"b": -35.1}, "quanta_between_branches_μC_per_cm2": {"b": 32.9}, "shifts_along_the_polarisation_Å": {"K": 0.15, "Te": 0.38, "O": 0.07, "F1": 0.0, "F2": -0.19, "F3": 0.19}, "reference_band_gap_eV": 4.11, "reference_energy_above_the_crystal_meV_per_atom": 96.3, "reference_structure": {"space_group": "P2_1/m", "cell": {"a": 6.192, "b": 4.539, "c": 7.535, "beta": 90.98}, "sites": [["K", "2e", 0.4048, 0.25, 0.2164], ["Te", "2e", 0.1155, 0.25, 0.768], ["O", "2e", 0.3808, 0.25, 0.865], ["F", "2a", 0, 0, 0], ["F", "2e", 0.2469, 0.25, 0.5279], ["F", "2e", 0.849, 0.25, 0.2915]]}}, "ground_state": {"method": "r²SCAN", "program": "dft", "energy_above_hull_meV_per_atom": 84, "magnetic_order": "none"}, "notes_on_the_results": {"notes": ["The polarisation is given as this route's and not as the crystal's, since another route gives a different one, and might be the easier if the paths were relaxed.", "The shifts of the crystal's sites run from the reference to the crystal, and are measured from the mean of the F atoms. The largest shift in any direction is 0.97 Å, of F.", "The path has a gap at every point that was calculated.", "The search went on to far references, which take a large shear, or a shift of over 1.2 Å for some atom or 0.56 Å as a root mean square. Their paths' values are printed only for comparison, since a real crystal may well not switch by so long a route.", "A far one, in space group C222_1, lies 76.4 meV per atom above the crystal, which is lower than any near one, and so sets the depth of the polar well. Its unrelaxed path's barrier is 76.4 meV per atom, and it carries 2.2 μC/cm².", "The remaining notes are on the crystal's structure and ground state.", "The crystal's relaxation moved far from the starting structure.", "The crystal lies 84 meV per atom above another structure of this formula, a measured one (COD 1536507) in space group P4_2/n."]}, "run_times": {"this_property": ["r²SCAN relaxation (12 atoms, 48 k-points, 11 steps): 11 s on 16 vCPUs (Intel Xeon).", "r²SCAN relaxation, 3 runs (12 atoms): from 9 s (45 k-points, 4 steps) to 35 s (48 k-points, 11 steps) on 4 vCPUs, summing to 54 s.", "r²SCAN single point, 2 runs (12 atoms): 11 s (180 k-points) and 11 s (168 k-points) on 4 vCPUs (AMD EPYC).", "r²SCAN single point with band energies, 2 runs (12 atoms): 4 s (48 k-points, bands at 98 k-points) and 8 s (45 k-points, bands at 74 k-points) on 16 vCPUs.", "r²SCAN single point with band energies, 4 runs (12 atoms): from 7 s (48 k-points, bands at 30 k-points) to 10 s (48 k-points, bands at 35 k-points) on 4 vCPUs (AMD EPYC), summing to 33 s.", "r²SCAN single point with Berry-phase polarisation, 16 runs (12 atoms, 96 k-points): 9 to 12 s each on 4 vCPUs (AMD EPYC), summing to 2.9 min.", "The learned potential PET-OMat, screening of polarisation-switching paths (12 atoms, 6 paths): 35 s on 4 vCPUs (AMD EPYC).", "Together these used 27 vCPU-minutes."]}}